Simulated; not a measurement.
{"formula": "NaGaGe2O6", "space_group": "C2/c", "property": "orbital make-up of the electronic states", "method": {"name": "r²SCAN, with Löwdin's projections of the states", "program": "our DFT code", "known_error": "In our tests on 61 crystals, our DFT code and VASP agreed within 0.05 eV on a centre and 1 point on a share nine times in ten, but another choice of orbitals often changes a share by 10 to 60% of itself, and typically moves a centre by 0.1 eV, or by 0.3 for an early metal's d and 0.7 for a metal's p."}, "notes": ["Our DFT code projects the states on free atoms' orbitals, made orthogonal by Löwdin's method, and our own script averages over energy, so counts and shares are approximate.", "A shell's centre is the mean energy of the middle 80% of its filled states, over all its element's atoms, and its marks are the means around their 10% and 90% points. Its count includes its share of the bonds, so a formally empty shell has one too.", "What a shell has below the lowest energy that is counted, as in the 2s bands of N, O and F, is left out, so its count can be short.", "Energies are from the valence-band top, and states are counted down to −12 eV, or −17 for Ga 4s and Ge 4s. A shell may have gaps between its marks, so its centre is a mean and needn't be a level. Weight in a distant band can pull a mark far out, and the centre too.", "The shares of the highest filled and the lowest empty state are means over any states that are degenerate with them. Those within 0.3 eV can differ, since a flatter band nearby can outweigh that state.", "The remaining notes are on the crystal's structure and ground state.", "The gap in r²SCAN is typically 20 to 30% too narrow, by our tests."], "caution": "Some of these results are doubtful; see the notes after them.", "structure": {"cell": {"a": 9.92, "b": 8.81, "c": 5.465, "beta": 107.34}, "sites": [["Na", "4e", 0, 0.1959, 0.25], ["Ga", "4e", 0, 0.593, 0.25], ["Ge", "8f", 0.2116, 0.0962, 0.7734], ["O", "8f", 0.1034, 0.4188, 0.1269], ["O", "8f", 0.1374, 0.0132, 0.9946], ["O", "8f", 0.142, 0.2749, 0.692]], "relaxed_in": "r²SCAN", "starting_structure": "a measured one from the Crystallography Open Database"}, "values": {"filled_shells": {"Ga 4s": {"electrons_per_atom": 0.5, "centre_eV": -5.78, "lower_mark_eV": -7.5, "upper_mark_eV": -3.3}, "Ga 4p": {"electrons_per_atom": 0.7, "centre_eV": -3.57, "lower_mark_eV": -5.6, "upper_mark_eV": -1.6}, "Ge 4s": {"electrons_per_atom": 0.5, "centre_eV": -7.17, "lower_mark_eV": -8.5, "upper_mark_eV": -4.3}, "Ge 4p": {"electrons_per_atom": 1.0, "centre_eV": -3.98, "lower_mark_eV": -5.9, "upper_mark_eV": -1.7}, "O 2p": {"electrons_per_atom": 5.0, "centre_eV": -2.19, "lower_mark_eV": -5.7, "upper_mark_eV": -0.4}}, "shares_within_0.3_eV_of_the_valence_band_top_percent": {"O 2p": 98, "the rest": 2}, "shares_within_0.3_eV_of_the_conduction_band_bottom_percent": {"Ge 4s": 22, "Ga 4s": 15, "O 2p": 12, "Ge 4p": 1, "Ga 4p": 1, "the rest": 49}, "shares_of_the_highest_filled_state_percent": {"O 2p": 98, "the rest": 1}, "shares_of_the_lowest_empty_state_percent": {"Ge 4s": 22, "Ga 4s": 15, "O 2p": 9, "Ge 4p": 1, "the rest": 53}}, "ground_state": {"method": "r²SCAN", "program": "our DFT code", "energy_above_hull_meV_per_atom": 0, "magnetic_order": "none"}, "notes_on_the_results": {"notes": ["The rest of the states lies in shells that aren't named, such as most elements' outer s, or in no orbital, as between the atoms. At the conduction-band bottom it is so large that the named shells are a poor description. Most metals' empty p shells aren't projected on, so their neighbours' counts and shares take in part of that weight."]}, "run_times": {"this_property": ["Our DFT code, r²SCAN single point with density of states (20 atoms, 80 k-points, 891-point k-mesh for the density of states): 34 s on 16 vCPUs (AMD EPYC)."]}}